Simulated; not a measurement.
{"formula": "Ga1.75Y0.25O3", "space_group": "C2/m", "property": "random alloy", "of": {"alloy": "(Ga1-xYx)2O3", "x": 0.125}, "method": {"name": "r²SCAN on a special quasirandom cell of 120 atoms, at 0 K and without the entropy of mixing; the gap is HSE06's without spin–orbit coupling, self-consistent on one k-point, plus what a dense mesh adds in the end members, and with degenerate band edges averaged", "program": "The DFT code, and icet 4.0 for the arrangement"}, "notes": ["The distances are means over each shared site's 4 or 6 nearest atoms.", "Y is spread evenly over 2 kinds of site, though real atoms may prefer one.", "Our list of phases has no other structure of this formula, so none was compared.", "Coordinates of k are in the reciprocal axes of the conventional cell."], "caution": "Some of these results are doubtful; see the notes after them.", "values": {"band_gap_eV": 4.09, "band_gap_with_spin_orbit_eV": 4.09, "gap_type": null, "bowing_at_this_x_eV": null, "end_members_gaps_in_this_structure_eV": {"Ga2O3": 4.18}, "mixing_energy_meV_per_atom": 50.7, "interaction_parameter_eV_per_shared_site": 1.16, "formation_energy_eV_per_atom": -2.252, "density_g_per_cm3": 5.76, "volume_Å3_per_atom": 11.09, "volume_above_vegards_law_percent": 1.9, "mean_nearest_neighbour_distances_Å": {"Ga–O": 1.95, "Y–O": 2.19}}, "structure": {"cell": {"a": 12.438, "b": 3.115, "c": 5.913, "beta": 104.52}, "sites": [[{"Ga": 0.875, "Y": 0.125}, "4i", 0.0896, 0, 0.2882], [{"Ga": 0.875, "Y": 0.125}, "4i", 0.3405, 0, 0.1928], ["O", "4i", 0.164, 0, 0.6051], ["O", "4i", 0.1731, 0, 0.0612], ["O", "4i", 0.4962, 0, 0.7557]], "relaxed_in": "r²SCAN", "starting_structure": "one between the relaxed Ga2O3 and Y2O3, both begun in the structure of Ga2O3, which is a measured one from the Crystallography Open Database"}, "ground_state": {"method": "r²SCAN", "program": "dft", "energy_above_hull_meV_per_atom": 79}, "notes_on_the_results": {"notes": ["The valence top has only 36% of its weight near k = (1, 0.1, −0.5), unlike an end member's, so the gap counts as neither direct nor indirect. It may be narrower in a larger cell.", "The bowing has no value, since the end members' structures differ too much. Taken as they stand, the gaps would give 3.30 eV.", "That figure is of the gap from near k = (1, 0.1, −0.5) to Γ, which is 4.18 eV in Ga2O3 and 6.36 in Y2O3.", "In the form that it relaxes to, Y2O3 has a gap of 5.75 eV.", "Y2O3 relaxes far from this structure, into space group P-3m1, and the mixing energy and Vegard's law are taken from that form.", "Among measured and predicted phases the hull is of Ga2O3 (C2/m) and Y3Ga5O12 (Ia-3d), and lies 28 meV per atom below those end members.", "The structure is the supercell's average, in Ga2O3's symmetry, and the atoms lie up to 0.66 Å from its sites. A learned potential took the relaxation's first steps, and DFT finished it.", "The formation energy is relative to α-Ga, hcp Y (ferromagnetic in r²SCAN, unlike the real metal; the moments lower it by about 40 meV per atom) and O₂ molecules."], "on_the_method": {"known_error": "In our tests on crystals other than halides to which it gave 4 to 6 eV, HSE06 missed 14 measured band gaps by 0.4 eV on average, nearly always too narrow, and 28 edges of absorption by as much, either way."}}, "run_times": {"this_property": ["r²SCAN single point, 8 runs: from 5 s (5 atoms, 700 k-points) to 21 s (10 atoms, 96 k-points, spin-polarised) on 4 vCPUs, summing to 82 s.", "r²SCAN relaxation, 5 runs (10 atoms): from 6 s (48 k-points, 2 steps) to 25 s (96 k-points, 6 steps) on 4 vCPUs, summing to 68 s.", "r²SCAN relaxation (120 atoms, 2×2×2 k-mesh, 6 steps): 2.0 min on 16 vCPUs (AMD EPYC).", "r²SCAN single point with band energies, 7 runs: from 5 s (5 atoms, 196 k-points, bands at 16 k-points) to 35 s (10 atoms, 96 k-points, bands at 179 k-points) on 4 vCPUs, summing to 88 s.", "r²SCAN single point with band energies (120 atoms, 1 k-point, bands at 6 k-points): 43 s on 16 vCPUs (AMD EPYC).", "The learned potential PET-MAD, first guess at the structure, which DFT may not use (10 atoms): 17 s on 4 vCPUs (AMD EPYC).", "The learned potential PET-MAD, relaxations of the shaken end members, with the choice of their supercell (120 atoms): 60 s on 4 vCPUs (AMD EPYC).", "HSE06 single point with band energies, 4 runs (10 atoms, bands at 5 k-points): from 10 s (45 k-points) to 24 s (12 k-points) on 16 vCPUs (AMD EPYC), summing to 64 s.", "icet and the learned potential PET-MAD, search for a special quasirandom structure, and its relaxation to start DFT from (120 atoms): 2.3 min on 4 vCPUs (AMD EPYC).", "r²SCAN+SOC single point with band energies, 2 runs (10 atoms, 12 k-points, bands at 5 k-points): 8 to 12 s each on 4 vCPUs (AMD EPYC).", "HSE06 single point with unfolded bands (120 atoms, 1 k-point, bands at 4 k-points): 35 min on 16 vCPUs (AMD EPYC).", "Together these used 11 vCPU-hours.", "Its runs, timed or not, include those on its pure end members."]}}